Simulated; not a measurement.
{"material": "amorphous Zn₇₂Sn₁₆Al₁₂ oxide", "family": "amorphous oxide semiconductors", "design": {"base": "Zn", "second": "Sn", "second_percent": 16, "third": "Al", "third_percent": 12, "fourth": null, "fourth_percent": 0}, "nominal_atomic_percent": {"Al": 5.41, "O": 54.95, "Sn": 7.21, "Zn": 32.43}, "method": "One cell of this glass, which learned potentials quenched from the melt and DFT then relaxed. One cell's values scatter about the glass's. Springs kept the hot anions from pairing. So fast a quench leaves more disorder than a real glass has, and the composition may really crystallise or unmix. VASP then calculated the cells in r²SCAN+rVV10 at one k-point, without spin. A cell counts as relaxed if no force is over 0.15 eV/Å. A learned potential proposes how the ions follow a strain or a field, and directions in which it slides are pinned. That can leave one cell's modulus a fifth too high. The moduli are Voigt's averages, an upper bound. Neighbours are counted within 1.32 times the cation's usual distance to its three nearest anions, and their means are over the cations. The mean bond length averages each kind of bond's median. The formation energy is from the elements' crystals and molecules, whose runs had their own cutoff and k-meshes, with no correction. The electrons' responses are plain r²SCAN's. ε∞ is from our DFT code, by perturbation theory on a 3×3×3 mesh, with the cells as VASP had relaxed them. The ions' part of κ is VASP's, with Born charges from a finite field at one k-point. The spectrum is VASP's, of independent electrons on a 3×3×3 mesh, with the empty bands raised by HSE06's shift. Tauc's line is fitted where α is 30,000 to 200,000 per cm, and no gap is given where it ends well below the cells' lowest transitions. The index is at 633 nm, from our DFT code's ε∞, with that spectrum's dispersion.", "check_against_measurements": {"summary": "Against measurements on dense films and bulk glasses of oxides and oxynitrides, this method's mean error, and its root-mean-square error in a change, were: density 1% low and 5% (45 cases); Young's modulus 18% low and 21% (29 cases); index 1% high and 3% (34 cases); dielectric constant κ 3% low and 37% (76 cases); Tauc gap 13% low and 23% (31 cases, and 1 with no value). Over amorphous materials of all sorts, they were 1% high and 2% for 50 bond lengths, and 1% high and 13% for 53 coordination numbers. No formation energy or thermal conductivity was compared. Those cases had ε∞ from VASP's finite field at one k-point, so the index and κ with our DFT code's ε∞ haven't been compared with measurements.", "properties": {"density": {"bar": "met", "least_change_taken_as_resolved": "12%"}, "Young's modulus": {"bar": "missed, with an error in a change of 21% (23% among films), against a bar of 11% and 64% for predicting no change", "least_change_taken_as_resolved": "26%"}, "refractive index": {"bar": "missed, with an error in a change of 4.1% among films, against a bar of 3.5% and 19% for predicting no change", "least_change_taken_as_resolved": "7%"}, "dielectric constant κ": {"bar": "missed, with an error in a change of 37% (45% among films), against a bar of 15% and 90% for predicting no change", "least_change_taken_as_resolved": "57%"}, "mean bond length": {"bar": "missed, with an error in a change of 2.7% among films, against a bar of 2% and 22% for predicting no change", "least_change_taken_as_resolved": "4%"}, "mean coordination number": {"bar": "missed, with an error in a change of 13% (15% among films), against a bar of 10% and 69% for predicting no change", "least_change_taken_as_resolved": "17%"}}}, "atoms_in_the_cell": {"Al": 4, "O": 54, "Sn": 8, "Zn": 32}, "density_g_per_cm3": 5.599, "youngs_modulus_gpa": 99.689, "mean_coordination": 4.523, "mean_bond_length_angstrom": 1.99, "formation_energy_ev_per_atom": -1.765, "static_dielectric_constant": 13.798, "refractive_index": 2.052, "bulk_modulus_gpa": 105.086, "shear_modulus_gpa": 37.145, "electronic_dielectric_constant": 4.008, "hse06_gap_between_levels_at_gamma_ev": 2.458, "failures": [], "structure_from_the_learned_potential": {"cubic_cell_side_angstrom": 10.668, "positions_angstrom": {"Al": [[5.273, 3.488, 8.948], [8.348, 10.226, 5.142], [6.534, 1.316, 9.916], [6.428, 5.067, 3.853]], "O": [[3.566, 9.445, 1.823], [8.66, 9.681, 3.467], [1.494, 2.299, 3.418], [5.751, 3.516, 4.601], [0.28, 5.304, 5.962], [0.223, 7.643, 4.068], [1.599, 8.278, 7.077], [9.446, 9.66, 0.84], [1.802, 10.476, 5.207], [3.341, 2.474, 6.317], [3.324, 5.565, 7.222], [5.311, 5.925, 5.15], [6.65, 1.154, 2.403], [0.821, 9.977, 2.451], [6.925, 9.631, 8.746], [4.342, 9.796, 6.602], [10.291, 4.474, 3.271], [8.329, 6.066, 0.088], [5.25, 0.426, 10.666], [1.708, 9.6, 9.691], [8.242, 5.852, 7.836], [4.449, 3.46, 1.618], [8.646, 7.043, 2.582], [5.974, 8.487, 1.164], [8.569, 3.348, 8.637], [8.192, 1.059, 10.505], [7.842, 5.804, 4.804], [9.959, 0.476, 8.536], [4.049, 8.184, 9.353], [0.4, 7.307, 0.937], [0.333, 5.659, 8.723], [5.872, 7.37, 7.295], [5.367, 5.223, 9.714], [5.797, 4.08, 7.302], [6.083, 1.685, 8.229], [5.871, 8.561, 4.056], [7.068, 0.716, 5.684], [3.417, 6.751, 1.244], [0.704, 1.657, 0.313], [9.864, 0.413, 5.434], [3.022, 4.466, 4.263], [9.646, 1.694, 2.932], [6.396, 3.057, 10.321], [1.761, 4.149, 1.26], [9.579, 3.601, 0.572], [4.246, 1.133, 3.692], [3.594, 3.013, 9.197], [9.458, 8.315, 8.833], [5.784, 6.094, 2.478], [3.344, 7.799, 4.38], [0.401, 2.88, 7.969], [8.922, 3.153, 6.03], [7.531, 4.043, 2.764], [8.083, 8.696, 5.919]], "Sn": [[4.559, 7.878, 2.59], [9.774, 2.161, 9.766], [4.858, 7.94, 5.671], [4.237, 4.282, 5.862], [10.107, 8.45, 2.375], [0.276, 2.966, 1.886], [0.52, 0.592, 3.925], [9.805, 4.567, 7.494]], "Zn": [[1.633, 8.521, 5.067], [4.539, 6.496, 8.528], [3.496, 2.874, 3.237], [6.836, 5.706, 6.548], [1.545, 6.336, 7.353], [8.662, 9.899, 9.693], [1.2, 4.37, 4.505], [7.855, 8.034, 7.718], [5.542, 9.235, 10.097], [1.656, 6.001, 1.36], [10.014, 6.821, 9.945], [0.335, 9.293, 8.271], [3.063, 3.197, 0.276], [4.78, 5.313, 0.94], [8.853, 5.101, 1.732], [6.077, 1.587, 4.227], [10.049, 1.547, 6.899], [2.289, 2.816, 7.861], [7.256, 7.198, 1.158], [2.864, 8.543, 0.24], [3.489, 0.673, 5.426], [8.803, 3.226, 4.075], [9.757, 6.156, 4.535], [7.668, 7.813, 4.179], [7.219, 2.605, 6.895], [6.042, 10.593, 7.284], [7.486, 4.857, 9.545], [0.71, 10.381, 0.488], [4.856, 0.244, 1.911], [3.045, 9.202, 8.068], [8.346, 0.341, 1.93], [6.369, 2.919, 1.62]]}}, "structure_relaxed_by_dft": {"cubic_cell_side_angstrom": 10.598, "positions_angstrom": {"Al": [[5.243, 3.442, 8.881], [8.275, 10.163, 5.11], [6.486, 1.288, 9.85], [6.39, 5.041, 3.807]], "O": [[3.493, 9.37, 1.792], [8.628, 9.615, 3.448], [1.467, 2.32, 3.471], [5.703, 3.493, 4.542], [0.291, 5.269, 5.927], [0.253, 7.567, 4.018], [1.59, 8.225, 7.029], [9.413, 9.599, 0.825], [1.769, 10.414, 5.229], [3.307, 2.471, 6.246], [3.279, 5.472, 7.198], [5.279, 5.903, 5.097], [6.61, 1.126, 2.39], [0.846, 9.928, 2.443], [6.866, 9.576, 8.723], [4.309, 9.747, 6.569], [10.232, 4.466, 3.223], [8.283, 6.047, 0.073], [5.162, 0.449, 10.587], [1.699, 9.566, 9.596], [8.195, 5.833, 7.787], [4.422, 3.392, 1.602], [8.609, 7.003, 2.542], [5.946, 8.49, 1.178], [8.5, 3.32, 8.566], [8.142, 1.053, 10.444], [7.796, 5.767, 4.765], [9.89, 0.472, 8.472], [3.979, 8.099, 9.308], [0.491, 7.314, 0.909], [0.35, 5.591, 8.698], [5.82, 7.317, 7.265], [5.35, 5.176, 9.649], [5.761, 4.048, 7.239], [6.027, 1.676, 8.173], [5.829, 8.544, 4.026], [7.017, 0.733, 5.658], [3.391, 6.674, 1.252], [0.756, 1.67, 0.306], [9.78, 0.418, 5.404], [3.008, 4.488, 4.206], [9.581, 1.678, 2.899], [6.372, 3.03, 10.251], [1.776, 4.098, 1.27], [9.524, 3.582, 0.549], [4.194, 1.097, 3.658], [3.571, 2.975, 9.141], [9.414, 8.253, 8.757], [5.763, 6.066, 2.436], [3.32, 7.746, 4.354], [0.401, 2.872, 7.932], [8.877, 3.148, 5.971], [7.487, 4.017, 2.73], [7.992, 8.641, 5.89]], "Sn": [[4.513, 7.832, 2.567], [9.726, 2.149, 9.693], [4.832, 7.903, 5.638], [4.206, 4.265, 5.805], [10.067, 8.402, 2.351], [0.277, 2.952, 1.88], [0.516, 0.589, 3.919], [9.74, 4.548, 7.447]], "Zn": [[1.623, 8.457, 5.039], [4.484, 6.433, 8.491], [3.481, 2.865, 3.227], [6.788, 5.668, 6.506], [1.531, 6.302, 7.314], [8.603, 9.816, 9.632], [1.194, 4.29, 4.499], [7.8, 7.947, 7.685], [5.438, 9.177, 10.033], [1.634, 5.932, 1.442], [9.981, 6.788, 9.892], [0.327, 9.265, 8.173], [3.024, 3.044, 0.292], [4.728, 5.241, 0.927], [8.801, 5.085, 1.715], [6.02, 1.564, 4.191], [10.004, 1.558, 6.842], [2.28, 2.878, 7.797], [7.195, 7.166, 1.133], [2.742, 8.409, 0.243], [3.47, 0.662, 5.403], [8.734, 3.197, 4.033], [9.702, 6.108, 4.506], [7.618, 7.767, 4.122], [7.181, 2.586, 6.841], [6.013, 10.517, 7.241], [7.428, 4.818, 9.496], [0.745, 10.333, 0.485], [4.802, 0.229, 1.895], [3.02, 9.186, 8.034], [8.292, 0.334, 1.892], [6.345, 2.885, 1.601]]}}, "run_times": ["r²SCAN response to a field in our DFT code, 4 runs (98 to 102 atoms): 26 to 33 s each on one H100."]}